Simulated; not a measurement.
{"formula": "PrNdO2S", "space_group": "P3m1", "property": "relaxed structure and formation energy", "method": {"name": "r²SCAN", "program": "our DFT code", "known_error": "On compounds of trivalent lanthanides with 4f in the core in our tests, it missed measured volumes by 1.5% and five formation enthalpies by 0.1 eV per atom on average. Its competing phases and elements may have used any of our builds. Put on one zero, their energies agreed within 0.13 meV per atom in nine of ten, but about one magnetic run in fifty ended in another state."}, "notes": ["A learned potential took the relaxation's first steps, and DFT finished it. No distortion of lower symmetry was looked for, except any that an order of spins or orbitals brings, so the crystal may be unstable against one.", "The hull is built from a list of measured and predicted phases of these elements, in the same method. Most of those were relaxed by a learned potential and then loosely by DFT, which in a few left the potential's cell as it was.", "A label such as O1 counts that element's sites, in the structure's order.", "Our list of phases has no other structure of this formula, so none was compared.", "Pr and Nd are calculated as trivalent, with their 4f electrons held in the core, so those moments and levels are left out. Their PAW files are pslibrary's, regenerated with an added f projector that was set by agreement with VASP.", "Holding 4f in the core leaves false steps in formation energy from one lanthanide to the next. In our tests against measurement, and relative to La₂O₃, the sesquioxides in plain r²SCAN are bound too weakly by 0.4 eV for each Pr, 0.25 for Nd and 0.1 for Sm, and too strongly by up to 0.1 for Tb to Er and 0.2 for Tm. Gd's and Lu's, with 4f in the valence, are 0.15 and 0.2 too weak on that scale. The steps are smaller in alloys. The energy above the hull mostly cancels these steps. A frozen 4f shell overstates the lanthanides' contraction. In our r²SCAN tests against measured cells, insulators' volumes were typically 2% too large with Pr or Nd and 1 to 2% too small with Dy to Tm, against 0.5% too large with Y, La or Lu. Pr's filled 4f level can really lie above the anions' bands, and narrow the gap greatly. Pr₂O₃'s measured optical gap is 3.9 eV (quoted by Boust et al., arXiv:2110.00400), while in our test HSE06 gave 5.3 with Pr's 4f shell frozen.", "The gap in r²SCAN is usually too narrow, unless a real 4f level lies inside it."], "values": {"formation_energy_eV_per_atom": -3.351, "energy_above_hull_meV_per_atom": 1, "band_gap_eV": 3.21, "gap_is_direct": false, "least_direct_gap_eV": 3.87, "density_g_per_cm3": 6.12, "volume_Å3_per_atom": 18.95, "magnetic_order_without_4f_moments": "none", "dimensions_of_bonding": 3, "is_polar": true, "nearest_neighbours_Å": {"Nd–O": 2.38, "Pr–O": 2.39, "Nd–S": 3.0}, "neighbours": {"Pr": "4 O (3 at 2.39 and 1 at 2.41 Å) and 3 S at 3.01 Å", "Nd": "4 O at 2.38 Å and 3 S at 3.00 Å", "O1": "3 Nd at 2.38 Å and 1 Pr at 2.41 Å", "O2": "1 Nd at 2.38 Å and 3 Pr at 2.39 Å", "S": "3 Nd at 3.00 Å and 3 Pr at 3.01 Å"}, "shortest_distances_of_other_pairs_Å": {"Pr–Nd": 3.79, "Pr–Pr": 3.99, "Nd–Nd": 3.99}, "lowest_mixture_of_other_formulas": [{"formula": "Nd2O2S", "space_group": "P-3m1", "share_of_atoms": 0.5, "formation_energy_eV_per_atom": -3.376, "structure_is_from": "the Materials Project"}, {"formula": "Pr2O2S", "space_group": "P-3m1", "share_of_atoms": 0.5, "formation_energy_eV_per_atom": -3.328, "structure_is_from": "the Materials Project"}], "energy_above_that_mixture_meV_per_atom": 1}, "structure": {"cell": {"a": 3.992, "c": 6.866}, "sites": [["Pr", "1a", 0, 0, 0], ["Nd", "1b", "1/3", "2/3", 0.4389], ["O", "1a", 0, 0, 0.3508], ["O", "1b", "1/3", "2/3", 0.0929], ["S", "1c", "2/3", "1/3", 0.718]], "relaxed_in": "r²SCAN", "before_relaxation": {"source": "a calculated one from the Open Quantum Materials Database", "space_group": "P3m1", "cell": {"a": 3.976, "c": 6.821}, "sites": [["Pr", "1a", 0, 0, 0], ["Nd", "1b", "1/3", "2/3", 0.4419], ["O", "1a", 0, 0, 0.3531], ["O", "1b", "1/3", "2/3", 0.0929], ["S", "1c", "2/3", "1/3", 0.7197]]}}, "notes_on_the_results": {"notes": ["Through its 4 O and 3 S, Pr shares edges with 6 Pr and 6 Nd, and corners with 3 Nd. Through its 4 O and 3 S, Nd shares edges with 6 Pr and 6 Nd, and corners with 3 Pr.", "The formation energy is relative to double hcp Pr, double hcp Nd, O₂ molecules and orthorhombic S₈.", "No moments survive from a start with parallel spins.", "The band gap is indirect, from A to K. The least direct gap lies at Γ."]}, "run_times": {"relaxation_and_ground_state": ["The learned potential PET-OMat, first guess at the structure, which DFT may not use (5 atoms): 9 s on 4 vCPUs (AMD EPYC).", "Our DFT code, r²SCAN single point, 2 runs (5 atoms): 6 s (144 k-points, spin-polarised) and 11 s (450 k-points) on 4 vCPUs (Intel Xeon).", "Our DFT code, r²SCAN relaxation (5 atoms, 144 k-points, 6 steps): 12 s on 4 vCPUs (Intel Xeon).", "Our DFT code, r²SCAN single point with band energies, 2 runs (5 atoms, 144 k-points): 7 s (bands at 11 k-points) and 12 s (bands at 77 k-points) on 4 vCPUs (Intel Xeon).", "Together these used 3.8 vCPU-minutes."]}}